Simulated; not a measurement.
{"molecule": "PtCl2(CO)", "what": "How carbonyldichloroplatinum ionises, takes up an electron and breaks into ions, in the gas", "formula": "CCl2OPt", "ligands": {"CO": "carbonyl"}, "about": "Each species is calculated as one molecule in vacuum, in its lowest form found. Molecules are chosen to fill series, and some have never been made.", "series": ["The ions of MCl2(CO), in the gas", "The ions of PtCl2L (L neutral), in the gas", "The ions of PtClₙ(CO), in the gas", "The ions of PtCl2(CO)ₙ, in the gas", "Ions by the loss of Cl from MCl2(CO), in the gas", "Ions by the loss of Cl from PtCl2L (L neutral), in the gas", "Ions by the loss of Cl from PtCl2(CO)ₙ, in the gas", "Ions by the loss of CO from MCl2(CO), in the gas", "Ions by the loss of L from PtCl2L (L neutral), in the gas", "Ions by the loss of CO from PtClₙ(CO), in the gas"], "method": {"program": "PySCF 2.15.1, with density fitting. Our own code converges most of its orbitals, by direct minimisation, moves the atoms, and does some of its sums in a faster order.", "structures": "Relaxed in ωB97X-D3(BJ) and def2-TZVP (def2-SVP on C and H past 12 atoms), with core potentials beyond Kr, and with diffuse s and p functions for an anion. Differences of its forces gave the harmonic vibrations. Hirshfeld's charges and spins rest on spherical, spin-restricted Hartree–Fock atoms in their ground configurations, with fractional fillings.", "search": "A neutral's shapes, conformers and spins were searched with the learned potential OrbMol-v2, and then with DFT. Each ion was relaxed in its likely spins, first in def2-SVP, from the neutral's structure, from forms that the potential proposed and, with up to 8 atoms, from stretched and bent ones. It's the lowest form that any start reached, even if its bonds changed. Other isomers weren't searched for, and may lie lower.", "energies": "Differences of single points on those structures, with all electrons and scalar relativity (X2C), in x2c-TZVPPall with diffuse s, p and d functions (on H, x2c-TZVPall with a diffuse s). Each electronic state is the lowest found in ωB97X-D3(BJ), and the other methods start from it. Open shells are unrestricted, and so is a singlet where that was found to lower it. The main method is ωB97M-V, whose VV10 term is added after convergence, and B2GP-PLYP is a double hybrid. Each species has the spin that is lowest in ωB97M-V, unless all three other functionals put another lower. PBE0, and r²SCAN more so, tend to spread a hole or an extra electron too widely, which makes such ions too stable. An anion counts only if it holds its electron, in ωB97M-V and at its own structure, since the energy of one that doesn't depends on the basis.", "CCSD(T)": "On BHandHLYP's determinant of the same state, in x2c-QZVPPall with diffuse s to f functions (on H, x2c-TZVPPall with diffuse s and p). The empty orbitals are cut to the natural ones with fillings over about 10⁻⁴, and MP2 adds the rest. The valence is correlated, with the outer core of groups 1 to 12 and the filled d shell of groups 13 and 14. It isn't extrapolated to a complete basis.", "shared_terms": "Every method's value includes the same spin–orbit shift, from two-component X2C with Boettger's screening, in a split-valence basis, with 30% exact and 70% non-collinear Slater exchange, whose spin part is scaled where a transition metal's spin would otherwise change. In tests that scaling itself lowered a state by up to 0.14 eV (2% of an ionisation energy), and which states had it isn't recorded. The shift can also miss much of a degenerate level's lowering, which matters most in small radicals of heavy metals. Adiabatic values and thresholds are for 0 K, with the same unscaled zero-point energies. Vertical ones have none. An affinity is positive where the anion lies below the neutral.", "neutrals_whose_search_was_refined_in_PBE0-D3(BJ)_in_dft": ["PtCl2", "CO"]}, "checks_against_measurements": ["On 24 measured vertical ionisation energies of transition metals' compounds (d⁰ and d¹⁰ halides and oxides, metallocenes and two carbonyls), ωB97M-V is off by a mean of 0.22 eV (2.3%), which passes the limit of 5% that was set beforehand, as do its trends. It had no case like this one, so this counts as unchecked.", "On 23 measured adiabatic ionisation energies of transition metals' compounds (small oxides, carbonyls, Cp compounds and three monofluorides), ωB97M-V is off by a mean of 0.22 eV (2.9%), which passes the limit of 5% that was set beforehand, as do its trends. It had no case like this one, so this counts as unchecked.", "On 36 measured adiabatic electron affinities of transition metals' compounds (mostly oxides and carbonyls, with only two halides), ωB97M-V is off by a mean of 0.20 eV (9.8%), which passes the limit of 12% that was set beforehand, as do its trends. It had no case like this one, so this counts as unchecked.", "On 14 measured vertical detachment energies (two thirds of them of metal halides' closed-shell anions), ωB97M-V is off by a mean of 0.13 eV (2.7%), but that is too few to judge. It gave no value for 1 more. Its mean signed error is -2.0%, and its largest is 0.22 eV. Its differences between related molecules are 17% off, and 5 of the 5 that are clearly not zero have the right sign. The other methods' mean errors are PBE0-D3(BJ) 11.1% on 14, r²SCAN-D4 15.0% on 14, B2GP-PLYP-D3(BJ) 5.4% on 14, CCSD(T) 1.2% on 14.", "On 16 measured thresholds of dissociative ionisation (of halomethanes, three hydrides and three carbonyls), ωB97M-V is off by a mean of 0.25 eV (2.1%), which passes the limit of 3% that was set beforehand, as do its trends. It had no case like this one, so this counts as unchecked.", "Vertical affinities and the other thresholds have no check of their own."], "check_of_the_search": "120 of these molecules, of up to 25 atoms, were drawn at random and calculated again from other starts, with twice the search. Of 63 main-group ones, 59 kept their ionisation energies and adiabatic affinity within 0.05 eV (about 0.5% of an ionisation energy), and in 1 a value changed by over 0.2 eV or only one search found the ion. Of 57 with a transition metal, 54 kept their ionisation energies and adiabatic affinity within 0.05 eV (about 0.5% of an ionisation energy), and in none a value changed by over 0.2 eV or only one search found the ion.", "check_in_a_second_code": "Psi4 1.11 repeated ωB97M-V's single points for 56 small molecules drawn at random, from its own first guess and with no search for the electronic state. Of 99 adiabatic ionisation energies and affinities, 88 agree within 0.02 eV (about 0.2% of an ionisation energy, or 1% of an affinity), and 9 differ by over 0.1 eV. In 8 of those Psi4's total energies are the higher, as they would be if it stopped in a higher state. The median difference is 0.3 meV. ", "ionisation": {"vertical_ionisation_energy": {"eV": {"ωB97M-V": 10.06, "PBE0-D3(BJ)": 9.82, "r²SCAN-D4": 9.6, "B2GP-PLYP-D3(BJ)": 9.86, "CCSD(T)": 9.99}, "agreement": "They agree on its sign, and span 0.46 eV (5% of ωB97M-V's).", "of_which_eV": {"spin–orbit": -0.07}}, "adiabatic_ionisation_energy": {"eV": {"ωB97M-V": 9.89, "PBE0-D3(BJ)": 9.71, "r²SCAN-D4": 9.56, "B2GP-PLYP-D3(BJ)": 9.78, "CCSD(T)": 9.87}, "agreement": "They agree on its sign, and span 0.33 eV (3% of ωB97M-V's).", "of_which_eV": {"zero-point": 0.01, "spin–orbit": -0.08}}, "the_ion's_relaxation_from_the_neutral's_structure_in_ωB97M-V_eV": -0.17, "the_orbital_that_is_emptied_in_ωB97M-V": {"percent_on": {"Cl 3p": 60, "Pt 5d": 39}, "rms_radius_Å": 2.0, "without_that_electron_it_is_a": "doublet"}}, "attachment": {"vertical_electron_affinity": {"eV": {"ωB97M-V": 2.51, "PBE0-D3(BJ)": 2.48, "r²SCAN-D4": 2.44, "B2GP-PLYP-D3(BJ)": 2.51, "CCSD(T)": 2.49}, "agreement": "They agree on its sign, and span 0.07 eV (3% of ωB97M-V's).", "of_which_eV": {"spin–orbit": -0.01}}, "adiabatic_electron_affinity": {"eV": {"ωB97M-V": 3.18, "PBE0-D3(BJ)": 3.14, "r²SCAN-D4": 3.19, "B2GP-PLYP-D3(BJ)": 3.21, "CCSD(T)": 3.18}, "agreement": "They agree on its sign, and span 0.07 eV (2% of ωB97M-V's).", "of_which_eV": {"zero-point": 0.02, "spin–orbit": -0.01}}, "anion's_vertical_detachment_energy": {"eV": {"ωB97M-V": 3.75, "PBE0-D3(BJ)": 3.7, "r²SCAN-D4": 3.69, "B2GP-PLYP-D3(BJ)": 3.74, "CCSD(T)": 3.71}, "agreement": "They agree on its sign, and span 0.06 eV (2% of ωB97M-V's).", "of_which_eV": {"spin–orbit": -0.03}}, "the_ion's_relaxation_from_the_neutral's_structure_in_ωB97M-V_eV": -0.65, "the_extra_electron's_orbital_in_the_relaxed_anion_in_ωB97M-V": {"percent_on": {"Pt 5d": 40, "Cl 3p": 35, "Pt 6s": 12}, "rms_radius_Å": 2.0, "without_that_electron_it_is_a": "singlet"}}, "breaking": {"a_threshold_is": "The least energy that an electron has to bring, for two parts at rest in their lowest forms. An ion can appear later than that, since no barrier or rate of breaking is calculated, and attachment happens only at the molecule's resonances, which aren't calculated either. A negative threshold means that the step gives out energy. To break a bond into neutrals or an ion pair, an electron usually has to excite the molecule first, which can take several eV more than the energy given. Only the breaks that are listed were calculated, and another, such as one within a ligand or the loss of H2 or HX, may need less.", "breaks": [{"parts": [{"species": "PtCl(CO)", "name": "carbonylchloroplatinum", "spins": {"PtCl(CO)": "doublet", "PtCl(CO)⁺": "singlet", "PtCl(CO)⁻": "singlet"}, "in_ωB97M-V_eV": {"adiabatic ionisation energy": 9.9, "adiabatic electron affinity": 3.32}}, {"species": "Cl", "name": "chlorine atom", "spins": {"Cl": "doublet", "Cl⁺": "triplet", "Cl⁻": "singlet"}, "in_ωB97M-V_eV": {"adiabatic ionisation energy": 12.99, "adiabatic electron affinity": 3.59}}], "thresholds": [{"bond dissociation energy at 0 K": "PtCl2(CO) → PtCl(CO) + Cl", "eV": {"ωB97M-V": 2.39, "PBE0-D3(BJ)": 2.55, "r²SCAN-D4": 2.8, "B2GP-PLYP-D3(BJ)": 2.54, "CCSD(T)": 2.55}, "agreement": "They agree on its sign, and span 0.41 eV (17% of ωB97M-V's).", "of_which_eV": {"zero-point": -0.04, "spin–orbit": -0.25}}, {"dissociative ionisation": "e⁻ + PtCl2(CO) → PtCl(CO)⁺ + Cl + 2 e⁻", "eV": {"ωB97M-V": 12.29, "PBE0-D3(BJ)": 12.43, "r²SCAN-D4": 12.61, "B2GP-PLYP-D3(BJ)": 12.37, "CCSD(T)": 12.31}, "agreement": "They agree on its sign, and span 0.32 eV (3% of ωB97M-V's).", "of_which_eV": {"zero-point": -0.04, "spin–orbit": -0.06}, "dissociation_energy_of_PtCl2(CO)⁺_into_these_in_ωB97M-V_eV": 2.41}, {"dissociative ionisation": "e⁻ + PtCl2(CO) → PtCl(CO) + Cl⁺ + 2 e⁻", "eV": {"ωB97M-V": 15.38, "PBE0-D3(BJ)": 15.53, "r²SCAN-D4": 15.83, "B2GP-PLYP-D3(BJ)": 15.42, "CCSD(T)": 15.45}, "agreement": "They agree on its sign, and span 0.45 eV (3% of ωB97M-V's).", "of_which_eV": {"zero-point": -0.04, "spin–orbit": -0.22}, "dissociation_energy_of_PtCl2(CO)⁺_into_these_in_ωB97M-V_eV": 5.49}, {"dissociative attachment": "e⁻ + PtCl2(CO) → PtCl(CO)⁻ + Cl", "eV": {"ωB97M-V": -0.93, "PBE0-D3(BJ)": -0.92, "r²SCAN-D4": -0.88, "B2GP-PLYP-D3(BJ)": -1.28, "CCSD(T)": -1.2}, "agreement": "They agree on its sign, and span 0.40 eV (43% of ωB97M-V's).", "of_which_eV": {"zero-point": -0.04, "spin–orbit": 0.03}, "dissociation_energy_of_PtCl2(CO)⁻_into_these_in_ωB97M-V_eV": 2.25}, {"dissociative attachment": "e⁻ + PtCl2(CO) → PtCl(CO) + Cl⁻", "eV": {"ωB97M-V": -1.19, "PBE0-D3(BJ)": -0.97, "r²SCAN-D4": -0.77, "B2GP-PLYP-D3(BJ)": -0.97, "CCSD(T)": -0.98}, "agreement": "They agree on its sign, and span 0.42 eV (35% of ωB97M-V's).", "of_which_eV": {"zero-point": -0.04, "spin–orbit": -0.21}, "dissociation_energy_of_PtCl2(CO)⁻_into_these_in_ωB97M-V_eV": 1.99}, {"ion pair": "e⁻ + PtCl2(CO) → PtCl(CO)⁺ + Cl⁻ + e⁻", "eV": {"ωB97M-V": 8.71, "PBE0-D3(BJ)": 8.91, "r²SCAN-D4": 9.04, "B2GP-PLYP-D3(BJ)": 8.86, "CCSD(T)": 8.78}, "agreement": "They agree on its sign, and span 0.33 eV (4% of ωB97M-V's).", "of_which_eV": {"zero-point": -0.04, "spin–orbit": -0.02}}]}, {"parts": [{"species": "PtCl2", "name": "platinum dichloride", "spins": {"PtCl2": "triplet", "PtCl2⁺": "quartet", "PtCl2⁻": "doublet"}, "in_ωB97M-V_eV": {"adiabatic ionisation energy": 10.56, "adiabatic electron affinity": 3.62}}, {"species": "CO", "name": "carbon monoxide", "spins": {"CO": "singlet", "CO⁺": "doublet"}, "in_ωB97M-V_eV": {"adiabatic ionisation energy": 14.21}, "notes": ["No form of CO⁻ was found that holds its electron and lies less than 1 eV above CO, in ωB97X-D3(BJ) and without zero-point energy."]}], "thresholds": [{"bond dissociation energy at 0 K": "PtCl2(CO) → PtCl2 + CO", "eV": {"ωB97M-V": 1.49, "PBE0-D3(BJ)": 1.74, "r²SCAN-D4": 1.77, "B2GP-PLYP-D3(BJ)": 1.82, "CCSD(T)": 1.57}, "agreement": "They agree on its sign, and span 0.33 eV (22% of ωB97M-V's).", "of_which_eV": {"zero-point": -0.1, "spin–orbit": -0.2}}, {"dissociative ionisation": "e⁻ + PtCl2(CO) → PtCl2⁺ + CO + 2 e⁻", "eV": {"ωB97M-V": 12.05, "PBE0-D3(BJ)": 12.14, "r²SCAN-D4": 12.21, "B2GP-PLYP-D3(BJ)": 12.23, "CCSD(T)": 12.19}, "agreement": "They agree on its sign, and span 0.18 eV (1% of ωB97M-V's).", "of_which_eV": {"zero-point": -0.09, "spin–orbit": -0.15}, "dissociation_energy_of_PtCl2(CO)⁺_into_these_in_ωB97M-V_eV": 2.17}, {"dissociative ionisation": "e⁻ + PtCl2(CO) → PtCl2 + CO⁺ + 2 e⁻", "eV": {"ωB97M-V": 15.71, "PBE0-D3(BJ)": 15.72, "r²SCAN-D4": 15.6, "B2GP-PLYP-D3(BJ)": 15.84, "CCSD(T)": 15.57}, "agreement": "They agree on its sign, and span 0.27 eV (2% of ωB97M-V's).", "of_which_eV": {"zero-point": -0.09, "spin–orbit": -0.2}, "dissociation_energy_of_PtCl2(CO)⁺_into_these_in_ωB97M-V_eV": 5.82}, {"dissociative attachment": "e⁻ + PtCl2(CO) → PtCl2⁻ + CO", "eV": {"ωB97M-V": -2.13, "PBE0-D3(BJ)": -1.67, "r²SCAN-D4": -1.46, "B2GP-PLYP-D3(BJ)": -1.76, "CCSD(T)": -2.02}, "agreement": "They agree on its sign, and span 0.67 eV (31% of ωB97M-V's).", "of_which_eV": {"zero-point": -0.11, "spin–orbit": -0.25}, "dissociation_energy_of_PtCl2(CO)⁻_into_these_in_ωB97M-V_eV": 1.05}, {"ion pair": "e⁻ + PtCl2(CO) → PtCl2⁻ + CO⁺ + e⁻", "eV": {"ωB97M-V": 12.09, "PBE0-D3(BJ)": 12.31, "r²SCAN-D4": 12.37, "B2GP-PLYP-D3(BJ)": 12.26, "CCSD(T)": 11.98}, "agreement": "They agree on its sign, and span 0.39 eV (3% of ωB97M-V's).", "of_which_eV": {"zero-point": -0.1, "spin–orbit": -0.25}}]}], "notes": ["In ωB97M-V the lowest dissociative ionisation here is e⁻ + PtCl2(CO) → PtCl2⁺ + CO + 2 e⁻, at 12.05 eV. It's the lowest in the other methods too.", "In ωB97M-V the lowest dissociative attachment here is e⁻ + PtCl2(CO) → PtCl2⁻ + CO, at -2.13 eV. It's the lowest in the other methods too."]}, "structures": [{"species": "PtCl2(CO)", "spin": "singlet", "spins_relaxed": ["singlet", "triplet"], "starts_relaxed": {"by the learned potential": 38, "by DFT": 11}, "in_ωB97X-D3(BJ)": {"parts": [{"part": "Pt", "count": 1, "Hirshfeld_charge_e": 0.42}, {"part": "Cl", "count": 2, "distances_Å": {"Pt–Cl": 2.251}, "Hirshfeld_charge_e": -0.27}, {"part": "CO", "count": 1, "distances_Å": {"Pt–C": 1.79}, "Hirshfeld_charge_e": 0.12}], "angles_degrees": {"C–Pt–Cl": [97], "Cl–Pt–Cl": [165]}, "zero_point_energy_eV": 0.297, "harmonic_wavenumbers_cm⁻¹": "54 107 120 387 395 449 460 572 2244", "atoms_Å": "Pt 0.000 0.000 0.000; Cl 0.000 -2.245 -0.160; Cl -0.318 2.204 -0.331; C 0.970 0.127 1.499; O 1.582 0.205 2.445"}}, {"species": "PtCl2(CO)⁺", "spin": "doublet", "⟨S²⟩_in_ωB97M-V": 0.76, "spins_relaxed": ["doublet", "quartet"], "starts_relaxed": {"by the learned potential": 36, "by DFT": 8}, "in_ωB97X-D3(BJ)": {"parts": [{"part": "Pt", "count": 1, "Hirshfeld_charge_e": 0.65, "Hirshfeld_spin": 0.42}, {"part": "Cl", "count": 2, "distances_Å": {"Pt–Cl": 2.18}, "Hirshfeld_charge_e": 0.03, "Hirshfeld_spin": 0.3}, {"part": "CO", "count": 1, "distances_Å": {"Pt–C": 1.845}, "Hirshfeld_charge_e": 0.29, "Hirshfeld_spin": -0.01}], "angles_degrees": {"C–Pt–Cl": [95], "Cl–Pt–Cl": [169]}, "zero_point_energy_eV": 0.303, "harmonic_wavenumbers_cm⁻¹": "77 85 129 413 436 437 463 513 2342", "atoms_Å": "Pt 0.000 0.000 0.000; Cl -1.031 -1.664 0.959; Cl 0.969 1.856 -0.608; C 0.289 -0.875 -1.598; O 0.464 -1.403 -2.566"}}, {"species": "PtCl2(CO)⁻", "spin": "doublet", "⟨S²⟩_in_ωB97M-V": 0.75, "starts_relaxed": {"by the learned potential": 17, "by DFT": 8}, "in_ωB97X-D3(BJ)": {"parts": [{"part": "Pt", "count": 1, "Hirshfeld_charge_e": 0.09, "Hirshfeld_spin": 0.66}, {"part": "Cl", "count": 1, "distances_Å": {"Pt–Cl": 2.322}, "Hirshfeld_charge_e": -0.46, "Hirshfeld_spin": 0.07}, {"part": "Cl", "count": 1, "distances_Å": {"Pt–Cl": 2.422}, "Hirshfeld_charge_e": -0.46, "Hirshfeld_spin": 0.21}, {"part": "CO", "count": 1, "distances_Å": {"Pt–C": 1.826}, "Hirshfeld_charge_e": -0.18, "Hirshfeld_spin": 0.06}], "angles_degrees": {"C–Pt–Cl": [94, 165], "Cl–Pt–Cl": [102]}, "zero_point_energy_eV": 0.276, "harmonic_wavenumbers_cm⁻¹": "78 86 89 266 324 481 497 535 2094", "atoms_Å": "Pt 0.000 0.000 0.000; Cl -0.838 -1.635 -1.420; Cl -1.019 2.001 -0.909; C 0.878 0.903 1.322; O 1.421 1.488 2.148"}}], "run_times": ["search over shapes, conformers and spins, with the learned potential OrbMol-v2, 2 runs (4 to 5 atoms): 18 to 30 s each on 4 vCPUs (AMD EPYC).", "ωB97X-D3(BJ) relaxations of a neutral species, with its vibrations, and its single points in four functionals and with spin–orbit coupling, and its ions at that structure, its Hartree–Fock orbitals and its dipole in small fields, in PySCF (5 atoms): 598 s on 8 vCPUs (AMD EPYC).", "CCSD(T) in a quadruple-zeta basis, in PySCF, 12 runs (4 to 5 atoms): 97 to 1,762 s each on 16 vCPUs (AMD EPYC, Intel Xeon).", "search over the ions' shapes, conformers and spins, with the learned potential OrbMol-v2, 3 runs (3 to 5 atoms): 13 to 29 s each on 4 vCPUs (AMD EPYC, Intel Xeon).", "ωB97X-D3(BJ) relaxations of a cation, with its vibrations, and its single points in four functionals and with spin–orbit coupling, in PySCF (5 atoms): 431 s on 8 vCPUs (AMD EPYC).", "ωB97X-D3(BJ) relaxations of an anion, with its vibrations, and its single points in four functionals and with spin–orbit coupling, in PySCF (5 atoms): 634 s on 8 vCPUs (AMD EPYC).", "ωB97X-D3(BJ) relaxations of a neutral species, with its vibrations, and its single points in four functionals and with spin–orbit coupling, and its ions at that structure, its Hartree–Fock orbitals and its dipole in small fields, in PySCF, 4 runs (1 to 4 atoms): 20 to 835 s each on 4 vCPUs (AMD EPYC).", "ωB97X-D3(BJ) relaxations of a cation, with its vibrations, and its single points in four functionals and with spin–orbit coupling, in PySCF, 4 runs (1 to 4 atoms): 14 to 618 s each on 4 vCPUs (AMD EPYC, Intel Xeon).", "ωB97X-D3(BJ) relaxations of an anion, with its vibrations, and its single points in four functionals and with spin–orbit coupling, in PySCF, 3 runs (1 to 4 atoms): 13 to 455 s each on 4 vCPUs (AMD EPYC, Intel Xeon).", "CCSD(T) in a quadruple-zeta basis, in PySCF, 5 runs (1 to 2 atoms): 6 to 11 s each on 4 vCPUs (AMD EPYC).", "CCSD(T) in a quadruple-zeta basis, in PySCF, 6 runs (3 atoms): 296 to 597 s each on 8 vCPUs (AMD EPYC).", "ωB97X-D3(BJ) relaxations of an anion, in PySCF (2 atoms): 14 s on 4 vCPUs (AMD EPYC)."]}